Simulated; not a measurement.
{"formula": "CaGeO3", "space_group": "Pnma", "property": "the elastic constants, and the bulk, shear and Young's moduli", "method": {"name": "small strains, starting from the crystal as relaxed in revPBE", "program": "our DFT code", "run_in": "revPBE", "as_run": ["Our DFT code strained the relaxed crystal, in revPBE."], "in_general": "The cell is strained slightly along each independent direction, its atoms are relaxed, and the elastic constants are read from the stresses, in the ground state's own method and magnetic order. The moduli are Hill's means for a dense polycrystal at 0 K. They say how a perfect crystal gives at first, and nothing of when it yields or breaks. Our DFT code, VASP or ABINIT gives the forces and stresses, and our own scripts fit the constants to them. Outside our DFT code they also relax the atoms, and they correct VASP's stress for its cutoff."}, "notes": ["Our DFT code strained the relaxed crystal, in revPBE."], "structure": {"cell": {"a": 5.41, "b": 7.599, "c": 5.363}, "sites": [["Ca", "4c", 0.0402, 0.25, 0.4917], ["Ge", "4a", 0, 0, 0], ["O", "4c", 0.4834, 0.25, 0.5742], ["O", "8d", 0.2119, 0.5386, 0.7101]], "relaxed_in": "revPBE", "starting_structure": "a calculated one from the Materials Project"}, "values": {"bulk_modulus_in_GPa": 154, "shear_modulus_in_GPa": 95, "Young's_modulus_in_GPa": 236}, "notes_on_the_results": {"notes": ["Elastic constants in GPa (atoms relaxed under strains of about 1%, x along a and y in the plane of a and b): C₁₁ = 269, C₁₂ = 96.6, C₁₃ = 86.0, C₂₂ = 266, C₂₃ = 106, C₃₃ = 276, C₄₄ = 104, C₅₅ = 79.2, C₆₆ = 123.", "A polycrystal, by Hill's mean: bulk modulus 154 GPa, shear modulus 94.9 GPa, Young's modulus 236 GPa, Poisson's ratio 0.24."]}, "run_times": {"this_calculation": ["Our DFT code, revPBE relaxation in a fixed cell for the elastic constants, 7 runs (20 atoms, 96 k-points): from 6 s (3 steps) to 15 s (4 steps) on 16 vCPUs, summing to 71 s."]}}